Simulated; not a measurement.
{"formula": "Ce3Pd3Bi4", "space_group": "I-43d", "property": "sound speeds, the Debye temperature, and rough estimates of the thermal conductivity", "method": {"name": "Christoffel's equation for sound, starting from the crystal as relaxed in PBEsol", "program": "dft", "run_in": "PBEsol", "by_quantity": ["Debye temperature, longitudinal speed of sound, transverse speed of sound: PBEsol, from the elastic constants"], "in_general": "The elastic constants, from strained cells in the ground state's own method, give the speeds and the Debye temperature. Cahill's model gives the conductivity of a glass, and Slack's formula a rough one for the crystal, with no scattering calculated and the anharmonicity guessed from Poisson's ratio. In our test on 51 measured crystals, with r²SCAN's elastic constants, Slack's was typically off by a factor of 2.6, either way. The ground state's own program gives the stresses. Our own scripts fit the elastic constants to them, and apply the published formulas."}, "structure": {"cell": {"a": 9.895}, "sites": [["Ce", "12a", 0.375, 0, 0.25], ["Pd", "12b", 0.875, 0, 0.25], ["Bi", "16c", 0.0865, 0.0865, 0.0865]], "relaxed_in": "PBEsol", "starting_structure": "a calculated one from the Materials Project"}, "values": {"longitudinal_sound_speed_of_a_polycrystal_in_km/s": 3.6, "shear_sound_speed_of_a_polycrystal_in_km/s": 1.9, "Debye_mean_of_the_sound_speeds_in_km/s": 2.12, "highest_sound_speed_in_any_direction_in_km/s": 3.62, "lowest_sound_speed_in_any_direction_in_km/s": 1.86, "acoustic_impedance_of_a_polycrystal_in_MRayl": 38.9, "Debye_temperature_from_the_elastic_constants_in_K": 219, "least_lattice_thermal_conductivity_at_300_K_by_Cahill's_model_in_W/(m_K)": 0.47, "lattice_thermal_conductivity_at_300_K_by_Slack's_formula_in_W/(m_K)": 2.0}, "notes_on_the_results": {"notes": ["Sound, from the elastic constants by the DFT code's PBEsol: in a polycrystal 3.60 km/s lengthwise and 1.90 in shear, from a bulk modulus of 88.1 GPa, a shear modulus of 39.0 GPa and a density of 10.80 g/cm³. Its acoustic impedance is 38.9 MRayl.", "The three waves' speeds in km/s are 3.57, 1.93 and 1.93 along a. Over all directions they range from 1.86 to 3.62.", "Debye temperature: 219 K, from a mean speed of 2.12 km/s, which is over the single crystal's directions and weights the slowest waves most.", "Cahill's model gives 0.47 W/(m K) at 300 K for the conductivity that its lattice would have as a glass, which is roughly the least that it could have.", "Slack's formula gives 2 W/(m K) at 300 K, for 20 atoms in the primitive cell and a Grüneisen parameter of 1.82, which is only guessed from Poisson's ratio, 0.31. No scattering of phonons was calculated."]}, "run_times": {"this_calculation": ["PBEsol relaxation in a fixed cell for the elastic constants, 2 runs (20 atoms, 8×8×8 k-mesh): 8.3 min (4 steps) and 8.7 min (5 steps) on 16 vCPUs (AMD EPYC)."]}}